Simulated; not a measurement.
{"material": "amorphous Al₅₄Si₄₆ oxide", "family": "silicate glasses and oxynitrides", "design": {"base": "Si", "second": "Al", "second_percent": 54, "third": null, "third_percent": 0, "fourth": null, "fourth_percent": 0, "nitrogen": 0}, "nominal_atomic_percent": {"Al": 19.78, "O": 63.37, "Si": 16.85}, "method": "One cell of this glass, which learned potentials quenched from the melt and DFT then relaxed. One cell's values scatter about the glass's. Springs kept the hot anions from pairing. So fast a quench leaves more disorder than a real glass has, and the composition may really crystallise or unmix. VASP then calculated the cells in r²SCAN+rVV10 at one k-point, without spin. A cell counts as relaxed if no force is over 0.15 eV/Å. A learned potential proposes how the ions follow a strain or a field, and directions in which it slides are pinned. That can leave one cell's modulus a fifth too high. The moduli are Voigt's averages, an upper bound. Neighbours are counted within 1.32 times the cation's usual distance to its three nearest anions, and their means are over the cations. The mean bond length averages each kind of bond's median. The formation energy is from the elements' crystals and molecules, whose runs had their own cutoff and k-meshes, with no correction. The electrons' responses are plain r²SCAN's. The spectrum is of independent electrons on a finer mesh, with the empty bands raised by HSE06's shift. Tauc's line is fitted where α is 30,000 to 200,000 per cm, and no gap is given where it ends well below the cells' lowest transitions. The index is at 633 nm, from ε∞ in a finite field, with that spectrum's dispersion.", "check_against_measurements": {"summary": "Against measurements on dense films and bulk glasses of oxides and oxynitrides, this method's mean error, and its root-mean-square error in a change, were: density 1% low and 5% (45 cases); Young's modulus 18% low and 21% (29 cases); index 1% high and 3% (34 cases); dielectric constant κ 3% low and 37% (76 cases); Tauc gap 13% low and 23% (31 cases, and 1 with no value). Over amorphous materials of all sorts, they were 1% high and 2% for 50 bond lengths, and 1% high and 13% for 53 coordination numbers. No formation energy or thermal conductivity was compared.", "properties": {"density": {"bar": "met", "least_change_taken_as_resolved": "12%"}, "Young's modulus": {"bar": "missed, with an error in a change of 21% (23% among films), against a bar of 11% and 64% for predicting no change", "least_change_taken_as_resolved": "26%"}, "refractive index": {"bar": "missed, with an error in a change of 4.1% among films, against a bar of 3.5% and 19% for predicting no change", "least_change_taken_as_resolved": "7%"}, "dielectric constant κ": {"bar": "missed, with an error in a change of 37% (45% among films), against a bar of 15% and 90% for predicting no change", "least_change_taken_as_resolved": "57%"}, "Tauc gap": {"bar": "missed, with an error in a change of 23%, against a bar of 9% and 39% for predicting no change", "least_change_taken_as_resolved": "26%"}, "mean bond length": {"bar": "missed, with an error in a change of 2.7% among films, against a bar of 2% and 22% for predicting no change", "least_change_taken_as_resolved": "4%"}, "mean coordination number": {"bar": "missed, with an error in a change of 13% (15% among films), against a bar of 10% and 69% for predicting no change", "least_change_taken_as_resolved": "17%"}}}, "atoms_in_the_cell": {"Al": 20, "O": 64, "Si": 17}, "density_g_per_cm3": 2.738, "youngs_modulus_gpa": 97.047, "mean_coordination": 4.27, "mean_bond_length_angstrom": 1.731, "formation_energy_ev_per_atom": -3.035, "static_dielectric_constant": 6.021, "refractive_index": 1.585, "tauc_gap_ev": 6.08, "bulk_modulus_gpa": 61.504, "shear_modulus_gpa": 39.226, "electronic_dielectric_constant": 2.481, "hse06_gap_between_levels_at_gamma_ev": 5.134, "failures": [], "structure_from_the_learned_potential": {"cubic_cell_side_angstrom": 10.752, "positions_angstrom": {"Al": [[1.437, 7.077, 7.8], [8.686, 1.459, 9.378], [2.002, 7.076, 2.027], [9.353, 8.234, 2.087], [8.684, 8.795, 5.798], [4.429, 10.31, 7.098], [3.606, 6.503, 10.027], [8.748, 1.482, 6.138], [2.792, 9.361, 9.375], [1.962, 10.393, 2.474], [9.018, 4.773, 10.132], [4.868, 5.337, 4.786], [3.343, 3.591, 6.21], [6.859, 6.585, 9.822], [0.171, 1.651, 0.973], [0.972, 4.813, 0.01], [0.711, 7.46, 4.56], [2.658, 2.384, 0.999], [10.14, 5.621, 2.512], [8.939, 7.604, 8.365]], "O": [[5.116, 3.692, 5.675], [2.458, 7.48, 3.947], [8.408, 6.042, 9.029], [1.277, 6.795, 0.259], [10.318, 1.656, 2.582], [2.647, 8.872, 1.87], [1.1, 3.178, 0.658], [3.695, 6.924, 1.063], [4.134, 9.26, 10.478], [4.822, 0.798, 5.758], [10.084, 5.248, 0.729], [0.813, 2.938, 6.921], [2.732, 7.567, 8.861], [1.285, 5.419, 7.425], [9.774, 8.26, 0.41], [5.985, 5.982, 3.644], [9.816, 2.399, 5.051], [10.428, 8.784, 5.149], [2.69, 2.166, 5.581], [6.397, 0.508, 1.747], [8.098, 9.373, 2.415], [8.983, 10.626, 5.179], [3.932, 9.287, 5.526], [9.193, 1.593, 7.753], [1.273, 9.382, 10.228], [5.92, 10.059, 3.955], [7.418, 0.235, 9.411], [3.558, 3.698, 7.886], [7.248, 5.274, 0.265], [10.727, 7.615, 8.794], [1.089, 3.27, 4.106], [5.214, 6.551, 9.51], [3.16, 4.723, 4.619], [0.785, 0.603, 5.314], [5.425, 3.861, 9.705], [1.804, 0.867, 1.28], [2.845, 4.866, 10.098], [8.468, 9.256, 7.532], [9.869, 1.148, 10.543], [7.546, 7.987, 4.745], [5.526, 8.72, 1.851], [3.219, 3.269, 2.383], [9.464, 4.171, 3.057], [8.033, 3.181, 10.004], [7.919, 2.139, 3.243], [3.312, 0.093, 3.48], [8.552, 6.693, 2.716], [3.053, 10.357, 8.032], [7.452, 8.249, 9.428], [6.245, 3.047, 1.337], [9.563, 4.557, 6.929], [7.111, 1.98, 5.946], [0.192, 7.394, 2.705], [7.997, 5.425, 5.034], [4.355, 6.696, 5.782], [5.879, 9.666, 7.685], [3.491, 2.302, 10.259], [5.469, 2.068, 3.687], [1.826, 7.756, 6.214], [9.171, 7.128, 6.655], [1.54, 5.324, 2.493], [0.373, 9.993, 3.123], [10.583, 5.976, 4.826], [10.658, 4.305, 9.276]], "Si": [[9.346, 5.709, 5.85], [3.247, 7.751, 5.38], [4.473, 10.506, 4.464], [2.259, 4.091, 3.359], [9.45, 2.656, 3.449], [5.731, 2.208, 5.277], [0.219, 4.231, 7.657], [6.577, 9.816, 2.465], [4.105, 8.533, 1.128], [1.048, 2.239, 5.431], [0.39, 8.074, 10.372], [6.552, 1.947, 2.462], [7.458, 6.563, 3.981], [3.83, 3.622, 9.441], [6.652, 3.777, 10.726], [10.524, 10.354, 4.584], [7.2, 9.667, 8.578]]}}, "structure_relaxed_by_dft": {"cubic_cell_side_angstrom": 10.737, "positions_angstrom": {"Al": [[1.434, 7.061, 7.784], [8.683, 1.468, 9.365], [1.999, 7.063, 2.023], [9.346, 8.223, 2.088], [8.668, 8.779, 5.793], [4.421, 10.297, 7.089], [3.609, 6.497, 10.004], [8.73, 1.471, 6.126], [2.787, 9.36, 9.364], [1.955, 10.379, 2.465], [9.011, 4.774, 10.133], [4.865, 5.331, 4.784], [3.326, 3.599, 6.197], [6.859, 6.582, 9.808], [0.194, 1.659, 0.951], [0.973, 4.818, 0.018], [0.713, 7.441, 4.546], [2.672, 2.384, 1.0], [10.132, 5.608, 2.534], [8.93, 7.597, 8.352]], "O": [[5.109, 3.698, 5.67], [2.462, 7.461, 3.939], [8.404, 6.035, 9.019], [1.278, 6.773, 0.251], [10.31, 1.665, 2.552], [2.641, 8.854, 1.873], [1.118, 3.184, 0.66], [3.69, 6.908, 1.057], [4.128, 9.256, 10.469], [4.809, 0.803, 5.761], [10.072, 5.238, 0.746], [0.802, 2.907, 6.931], [2.726, 7.56, 8.847], [1.283, 5.404, 7.393], [9.755, 8.235, 0.408], [5.956, 5.984, 3.618], [9.809, 2.374, 5.038], [10.406, 8.76, 5.13], [2.681, 2.166, 5.573], [6.361, 0.503, 1.74], [8.094, 9.365, 2.421], [8.963, 10.604, 5.177], [3.927, 9.275, 5.521], [9.17, 1.601, 7.738], [1.275, 9.368, 10.228], [5.916, 10.06, 3.961], [7.413, 0.247, 9.415], [3.56, 3.694, 7.871], [7.244, 5.275, 0.27], [10.718, 7.603, 8.777], [1.079, 3.268, 4.102], [5.216, 6.548, 9.487], [3.154, 4.718, 4.619], [0.79, 0.586, 5.305], [5.431, 3.849, 9.684], [1.814, 0.87, 1.273], [2.847, 4.861, 10.08], [8.46, 9.244, 7.526], [9.904, 1.16, 10.484], [7.518, 7.981, 4.745], [5.52, 8.697, 1.868], [3.226, 3.267, 2.385], [9.421, 4.166, 3.067], [8.037, 3.177, 10.007], [7.91, 2.099, 3.236], [3.302, 0.096, 3.471], [8.543, 6.691, 2.721], [3.039, 10.349, 8.016], [7.445, 8.243, 9.421], [6.24, 3.051, 1.344], [9.546, 4.539, 6.909], [7.101, 1.98, 5.935], [0.2, 7.384, 2.696], [7.957, 5.419, 5.03], [4.354, 6.683, 5.791], [5.875, 9.664, 7.675], [3.504, 2.291, 10.246], [5.454, 2.067, 3.686], [1.816, 7.745, 6.201], [9.16, 7.116, 6.642], [1.531, 5.315, 2.491], [0.361, 9.977, 3.104], [10.548, 5.961, 4.79], [10.646, 4.318, 9.267]], "Si": [[9.32, 5.695, 5.834], [3.245, 7.738, 5.375], [4.461, 10.502, 4.462], [2.255, 4.085, 3.358], [9.435, 2.645, 3.437], [5.715, 2.208, 5.278], [0.215, 4.212, 7.648], [6.569, 9.803, 2.471], [4.102, 8.519, 1.132], [1.034, 2.227, 5.426], [0.39, 8.057, 10.356], [6.535, 1.94, 2.461], [7.43, 6.562, 3.968], [3.832, 3.615, 9.427], [6.65, 3.775, 10.716], [10.504, 10.33, 4.574], [7.195, 9.665, 8.576]]}}, "run_times": ["melt and quench on the learned potential PET-MAD-S 1.6 (with VASP's single points, to correct its pressure), 6 runs (101 atoms): 6,151 to 7,546 s each on 4 vCPUs (AMD EPYC).", "r²SCAN+rVV10 relaxation in VASP, 6 runs (101 atoms): 190 to 392 s each on 16 vCPUs (AMD EPYC, Intel Xeon).", "r²SCAN response to a field in VASP, 4 runs (101 atoms): 513 to 1,297 s each on 16 vCPUs (AMD EPYC, Intel Xeon).", "r²SCAN+rVV10 force constants in VASP, 4 runs (101 atoms): 355 to 658 s each on 16 vCPUs (AMD EPYC).", "r²SCAN+rVV10 elastic constants in VASP, 5 runs (101 atoms): 469 to 1,072 s each on 16 vCPUs (AMD EPYC, Intel Xeon).", "HSE06 levels in VASP, 4 runs (101 atoms): 97 to 176 s each on 16 vCPUs (AMD EPYC, Intel Xeon).", "r²SCAN optical spectrum in VASP, 4 runs (101 atoms): 340 to 566 s each on 16 vCPUs (AMD EPYC).", "r²SCAN+rVV10 elastic constants in VASP, with no result: 901 s on 16 vCPUs (AMD EPYC)."]}